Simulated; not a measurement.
{"material": "amorphous SiO₂/largely crystalline HfO₂ with an oxide layer of 75% V and 25% Ge", "family": "dipole layers between amorphous silica and largely crystalline hafnia", "design": {"dopant": "Ge", "codopant": "V", "share": 75}, "added_cations_1e14_per_cm2": {"Ge": 1.81, "V": 5.44}, "method": "Learned potentials made this structure. NEP89 quenched the two films, and PET-MAD relaxed them, and then, with every mass set to 25 u, melted the middle of the stack at 5000 K, held it at 3200 K for 4.5 ps, cooled it to 1400 K in 9 ps and then to 100 K, and relaxed it. r²SCAN at 500 eV (PAW, Γ point, dipole correction) then relaxed it for up to 12 steps, towards 0.12 eV/Å. Atoms tagged 0 stayed where the potentials put them, and those tagged 2 moved as one body. The undoped stacks' and crystalline oxides' values were calculated beforehand in the DFT code, with the same PAW files. A threshold shift is the vacuum step of a blank, which is the same stack with a layer of HfO₂, less this stack's.", "check_against_measurements": "This method missed its check: for six elements, differences between mean shifts were 0.32 V off, where 0.25 was allowed and predicting no change gives 0.44. That supports a large change's direction, and not its size. The other quantities are unchecked. No measured shift was compared for Ge. No measured shift was compared for V.", "limits": "There is no silicon channel, gate metal or fixed charge, and the layer was put at the interface by hand. The potentials have no explicit long-range electrostatics. PET-MAD's energies favour large dipoles more than r²SCAN's do, so it probably exaggerates differences between layers. The slab's free faces can set its gap. The melt's height is fixed by an assumed volume for each oxide, which the added thickness mostly repeats.", "note": "This is one small glass. Its step scatters from glass to glass by 0.6 to 1.2 V, depending on the layer, so only the mean of many is a prediction. A state's shares are as the DFT code divides it among the atoms, and another division would give other shares.", "zero_of_the_shifts": "The blank only adds HfO₂ to HfO₂, which should shift nothing, yet its vacuum step lies 0.26 ± 0.05 V from that of the stack with no layer, for an unknown cause. So the zero of these shifts is unsure by about that much, and those from the blank were mostly more negative than the measured ones.", "threshold_shift_of_all_cells_V": {"mean": -0.283, "standard_error": 0.065, "cells": 126, "mean_from_the_stack_with_no_layer": -0.012}, "r2SCAN": {"vacuum_step_hafnia_less_silica_eV": -0.888, "slab_gap_eV": 1.26, "highest_filled_state_shares": {"O": 0.95, "Si": 0.0, "Hf": 0.05, "V": 0.0, "Ge": 0.0}, "lowest_empty_state_shares": {"O": 0.25, "Si": 0.01, "Hf": 0.01, "V": 0.73, "Ge": 0.0}, "threshold_shift_V": -0.494, "largest_force_left_eV_per_angstrom": 0.065, "dopants": {"Ge": {"effective_coordination_number": 3.97, "oxygen_bond_angstrom": 1.745, "share_of_its_oxygens_on_Si": 0.5, "share_of_its_oxygens_on_Hf": 0.25}, "V": {"effective_coordination_number": 3.7, "oxygen_bond_angstrom": 1.71, "share_of_its_oxygens_on_Si": 0.14, "share_of_its_oxygens_on_Hf": 0.57}}, "Si_O_Si_bridges": 42, "oxygens_on_one_Si": 12, "O_O_bonds": 0}, "structure_from_the_learned_potentials": {"cell_angstrom": [10.5, 10.5, 30.0], "elements": "O O O O O O O O Si O Si O O O Si O Si O O Si O Si O O Si Si Si O O O Si O O O Si O Si O O O Si O O O O O O O O Si Si Si Si O Si O O O O Si O O Si O Si O Si O O O Si Si Hf O O Hf Hf O O O O Hf O O O O O Hf O Hf O O O O Hf O O Hf O Hf O Hf O O O O O O Hf O O O O Hf Hf Hf O Hf O O Hf O O O Hf O Hf O O O Hf Hf O O Hf O Hf O O O Hf O Hf O O V V O O V O O V O V O V O Ge O O O O O O O O O O O Ge", "tags": "001010101101101100101000000111100101010101101000101000101111001110101011212122221212212111121121211212122211222212112122112122122122112111121211111111111111111111111111111", "positions_angstrom": [[5.346, 7.885, 5.589], [6.791, 5.822, 5.99], [0.059, 0.155, 12.245], [0.037, 2.566, 6.805], [5.226, 7.027, 10.29], [3.437, 4.273, 8.224], [7.582, 6.936, 11.629], [1.665, 0.792, 5.837], [3.942, 9.404, 11.49], [0.004, 3.504, 12.157], [1.586, 2.216, 6.599], [7.193, 5.077, 9.877], [2.431, 8.813, 11.747], [2.336, 8.826, 7.336], [7.351, 10.276, 9.466], [1.808, 3.426, 10.131], [7.77, 0.373, 6.438], [4.191, 5.452, 5.966], [5.794, 5.158, 12.09], [1.474, 7.513, 7.812], [5.486, 2.603, 11.882], [8.383, 5.905, 6.259], [7.542, 0.557, 8.034], [5.347, 9.317, 7.786], [9.937, 8.491, 6.049], [5.214, 8.133, 8.9], [2.143, 9.734, 5.975], [0.687, 6.557, 15.255], [1.547, 4.151, 14.646], [0.959, 9.928, 9.871], [10.246, 0.264, 10.648], [5.153, 6.782, 7.985], [8.458, 3.424, 8.125], [4.263, 2.321, 9.638], [2.932, 2.97, 9.039], [4.005, 0.496, 11.431], [5.375, 6.476, 6.388], [0.915, 9.241, 14.968], [8.534, 5.994, 7.885], [3.781, 8.978, 9.814], [9.028, 3.075, 6.627], [7.901, 3.529, 12.532], [9.881, 4.546, 9.871], [8.937, 9.77, 6.139], [0.147, 7.96, 17.315], [9.098, 7.178, 5.513], [3.725, 9.862, 5.534], [1.899, 6.135, 7.032], [8.814, 10.168, 10.202], [8.52, 4.809, 8.995], [5.741, 9.468, 13.834], [2.922, 4.879, 6.793], [5.168, 9.394, 6.157], [10.449, 7.977, 7.504], [9.33, 3.893, 13.193], [0.84, 8.941, 5.27], [6.68, 8.804, 9.546], [10.285, 1.815, 10.179], [9.43, 5.432, 13.672], [0.24, 3.331, 10.561], [6.382, 10.398, 5.724], [2.355, 1.893, 7.986], [2.043, 8.778, 10.16], [6.386, 0.787, 10.298], [6.289, 3.738, 12.652], [8.192, 1.866, 5.93], [5.066, 1.544, 10.778], [2.261, 3.598, 6.002], [1.691, 7.399, 9.416], [8.988, 4.465, 5.775], [1.077, 7.976, 15.961], [6.4, 6.111, 10.887], [3.928, 2.464, 24.304], [1.526, 7.976, 21.126], [2.639, 4.217, 24.674], [7.916, 9.656, 20.648], [1.262, 4.216, 23.205], [0.14, 9.467, 22.908], [7.92, 5.96, 22.714], [7.915, 9.461, 22.713], [6.515, 4.463, 17.042], [3.925, 9.464, 24.305], [0.981, 2.26, 18.973], [5.393, 5.965, 22.907], [5.079, 7.714, 24.726], [1.384, 0.705, 21.076], [2.666, 9.465, 22.722], [2.708, 2.4, 20.558], [7.056, 7.685, 20.906], [0.302, 0.453, 19.334], [2.198, 1.841, 13.314], [7.884, 7.713, 24.666], [9.088, 0.886, 20.302], [1.141, 1.588, 15.819], [1.262, 7.717, 23.206], [1.989, 5.87, 19.167], [2.634, 0.715, 24.676], [3.019, 9.584, 20.67], [4.411, 8.272, 20.362], [3.93, 5.964, 24.302], [7.131, 9.325, 18.783], [6.514, 4.216, 23.2], [6.841, 4.267, 21.072], [10.325, 7.717, 24.73], [5.081, 4.215, 24.727], [2.636, 7.717, 24.678], [5.71, 0.593, 13.793], [1.728, 9.493, 19.034], [9.173, 9.464, 24.297], [2.67, 5.968, 22.721], [0.143, 2.467, 22.908], [5.389, 9.467, 22.91], [9.765, 8.16, 13.146], [9.175, 2.466, 24.298], [8.775, 8.849, 17.692], [9.702, 1.543, 15.938], [5.076, 0.716, 24.729], [5.747, 7.711, 19.051], [7.883, 0.717, 24.662], [10.323, 0.716, 24.726], [8.144, 7.123, 13.439], [6.704, 0.682, 21.104], [7.886, 4.218, 24.675], [9.014, 3.85, 19.838], [6.506, 0.716, 23.197], [7.917, 2.474, 22.714], [0.858, 7.56, 19.389], [0.146, 5.968, 22.913], [10.328, 4.214, 24.728], [4.555, 9.195, 17.876], [1.26, 0.716, 23.204], [9.175, 5.964, 24.3], [9.628, 8.898, 19.614], [1.218, 3.932, 21.009], [6.509, 7.716, 23.196], [9.98, 6.144, 19.858], [0.411, 4.269, 19.28], [3.872, 0.842, 20.365], [4.763, 9.08, 15.084], [2.668, 2.462, 22.722], [8.045, 5.789, 20.427], [5.39, 2.467, 22.909], [7.7, 2.463, 20.601], [9.654, 0.143, 17.482], [3.808, 2.222, 15.444], [6.973, 2.882, 17.39], [3.56, 4.967, 19.631], [7.499, 6.526, 18.623], [2.601, 7.813, 16.477], [4.308, 8.273, 16.542], [9.161, 0.242, 14.608], [3.849, 4.155, 21.064], [2.211, 2.463, 14.759], [8.902, 5.402, 16.284], [0.186, 4.914, 15.468], [6.382, 1.653, 16.27], [7.398, 6.065, 16.392], [7.161, 8.807, 13.906], [10.227, 9.707, 13.682], [3.224, 3.549, 18.776], [6.518, 2.434, 18.948], [8.652, 2.727, 17.255], [5.356, 7.021, 16.94], [4.944, 5.815, 19.212], [5.904, 3.484, 14.212], [5.013, 8.85, 12.508], [0.532, 4.458, 17.031], [6.898, 6.041, 14.798], [9.612, 3.202, 14.67], [7.919, 7.808, 16.298], [5.414, 1.942, 14.841]]}, "structure_after_r2SCAN": {"cell_angstrom": [10.5, 10.5, 30.0], "elements": "O O O O O O O O Si O Si O O O Si O Si O O Si O Si O O Si Si Si O O O Si O O O Si O Si O O O Si O O O O O O O O Si Si Si Si O Si O O O O Si O O Si O Si O Si O O O Si Si Hf O O Hf Hf O O O O Hf O O O O O Hf O Hf O O O O Hf O O Hf O Hf O Hf O O O O O O Hf O O O O Hf Hf Hf O Hf O O Hf O O O Hf O Hf O O O Hf Hf O O Hf O Hf O O O Hf O Hf O O V V O O V O O V O V O V O Ge O O O O O O O O O O O Ge", "tags": "001010101101101100101000000111100101010101101000101000101111001110101011212122221212212111121121211212122211222212112122112122122122112111121211111111111111111111111111111", "positions_angstrom": [[5.346, 7.885, 5.589], [6.791, 5.822, 5.99], [0.123, 0.245, 12.218], [0.037, 2.566, 6.805], [5.26, 7.062, 10.303], [3.437, 4.273, 8.224], [7.724, 6.991, 11.513], [1.665, 0.792, 5.837], [3.963, 9.519, 11.534], [0.08, 3.54, 12.17], [1.586, 2.216, 6.599], [7.19, 5.074, 9.872], [2.456, 8.906, 11.76], [2.336, 8.826, 7.336], [7.373, 10.261, 9.46], [1.815, 3.437, 10.125], [7.77, 0.373, 6.438], [4.191, 5.452, 5.966], [5.919, 5.284, 12.137], [1.474, 7.513, 7.812], [5.682, 2.719, 11.764], [8.383, 5.905, 6.259], [7.542, 0.557, 8.034], [5.347, 9.317, 7.786], [9.937, 8.491, 6.049], [5.214, 8.133, 8.9], [2.143, 9.734, 5.975], [0.93, 6.726, 15.258], [1.759, 4.229, 14.803], [0.99, 9.97, 9.858], [10.271, 0.303, 10.632], [5.153, 6.782, 7.985], [8.458, 3.424, 8.125], [4.268, 2.333, 9.644], [2.932, 2.97, 9.039], [4.042, 0.615, 11.51], [5.375, 6.476, 6.388], [1.108, 9.392, 14.95], [8.534, 5.994, 7.885], [3.82, 9.047, 9.853], [9.028, 3.075, 6.627], [8.006, 3.647, 12.657], [9.876, 4.56, 9.882], [8.937, 9.77, 6.139], [0.407, 8.187, 17.351], [9.098, 7.178, 5.513], [3.725, 9.862, 5.534], [1.899, 6.135, 7.032], [8.837, 10.192, 10.205], [8.52, 4.809, 8.995], [5.919, 9.614, 13.791], [2.922, 4.879, 6.793], [5.168, 9.394, 6.157], [10.449, 7.977, 7.504], [9.471, 4.01, 13.249], [0.84, 8.941, 5.27], [6.733, 8.778, 9.492], [10.274, 1.855, 10.166], [9.615, 5.57, 13.626], [0.252, 3.355, 10.57], [6.382, 10.398, 5.724], [2.355, 1.893, 7.986], [2.086, 8.831, 10.165], [6.366, 0.728, 10.297], [6.388, 3.837, 12.652], [8.192, 1.866, 5.93], [5.123, 1.605, 10.78], [2.261, 3.598, 6.002], [1.727, 7.448, 9.421], [8.988, 4.465, 5.775], [1.303, 8.154, 15.975], [6.475, 6.176, 10.87], [4.198, 2.845, 24.36], [1.806, 8.345, 21.185], [2.909, 4.598, 24.73], [8.18, 10.038, 20.698], [1.533, 4.597, 23.26], [0.411, 9.848, 22.964], [8.19, 6.34, 22.77], [8.185, 9.842, 22.769], [6.809, 4.767, 17.095], [4.195, 9.845, 24.361], [1.24, 2.614, 19.046], [5.664, 6.346, 22.962], [5.349, 8.095, 24.781], [1.633, 1.06, 21.114], [2.937, 9.846, 22.778], [2.961, 2.755, 20.613], [7.297, 8.047, 20.965], [0.543, 0.801, 19.352], [2.212, 1.851, 13.53], [8.155, 8.094, 24.722], [9.344, 1.253, 20.337], [1.247, 1.765, 16.046], [1.532, 8.098, 23.262], [2.283, 6.223, 19.235], [2.904, 1.096, 24.732], [3.264, 9.961, 20.726], [4.668, 8.651, 20.427], [4.201, 6.345, 24.358], [7.37, 9.68, 18.84], [6.784, 4.597, 23.255], [7.11, 4.646, 21.121], [10.596, 8.098, 24.785], [5.351, 4.596, 24.783], [2.907, 8.098, 24.733], [5.959, 0.746, 13.77], [1.98, 9.839, 19.078], [9.444, 9.845, 24.353], [2.941, 6.349, 22.777], [0.413, 2.848, 22.964], [5.66, 9.848, 22.965], [9.936, 8.273, 13.147], [9.445, 2.847, 24.354], [8.979, 8.986, 17.806], [9.799, 1.674, 15.986], [5.347, 1.097, 24.785], [5.992, 8.082, 19.126], [8.154, 1.098, 24.718], [10.594, 1.096, 24.782], [8.32, 7.216, 13.317], [6.973, 1.063, 21.159], [8.156, 4.599, 24.731], [9.256, 4.222, 19.869], [6.777, 1.097, 23.253], [8.187, 2.854, 22.77], [1.134, 7.909, 19.466], [0.416, 6.348, 22.969], [10.598, 4.595, 24.784], [4.743, 9.441, 17.906], [1.53, 1.097, 23.26], [9.445, 6.344, 24.356], [9.884, 9.21, 19.711], [1.479, 4.296, 21.074], [6.779, 8.097, 23.252], [10.261, 6.494, 19.966], [0.662, 4.628, 19.365], [4.134, 1.215, 20.435], [5.046, 9.315, 15.14], [2.939, 2.843, 22.778], [8.314, 6.171, 20.498], [5.661, 2.848, 22.964], [7.95, 2.838, 20.651], [9.822, 0.34, 17.559], [3.993, 2.18, 15.544], [7.229, 3.167, 17.413], [3.861, 5.317, 19.68], [7.879, 7.016, 18.649], [2.853, 8.014, 16.439], [4.549, 8.497, 16.572], [9.338, 0.364, 14.63], [4.102, 4.537, 21.129], [2.361, 2.52, 14.948], [9.142, 5.65, 16.253], [0.415, 5.101, 15.554], [6.708, 1.927, 16.231], [7.649, 6.363, 16.366], [7.315, 8.901, 13.753], [10.383, 9.824, 13.69], [3.522, 3.893, 18.834], [6.773, 2.756, 18.976], [8.903, 2.978, 17.325], [5.647, 7.296, 16.984], [5.284, 6.157, 19.305], [5.872, 3.594, 14.171], [5.045, 8.984, 12.557], [0.767, 4.793, 17.138], [7.114, 6.25, 14.791], [9.79, 3.359, 14.733], [8.182, 8.077, 16.252], [5.596, 2.039, 14.877]]}, "run_times": ["melt and quench of 2 cells with the learned potential PET-MAD, 64 runs (171 atoms): 2,425 to 5,981 s each on 4 vCPUs (AMD EPYC, Intel Xeon).", "r²SCAN relaxation, 128 runs (171 atoms): 120 to 1,253 s each on 16 vCPUs (AMD EPYC, Intel Xeon).", "HSE06 single point, 4 runs (171 atoms): 640 to 1,909 s each on 16 vCPUs (AMD EPYC, Intel Xeon)."]}